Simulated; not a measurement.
{"material": "amorphous InGaZnO₄", "defect": "N in place of O", "method": "These results are calculated by density functional theory, in the hybrid HSE06 unless a key names another functional. The film is modelled by 6 periodic cells, with no surface, which were chosen from 8 for a low energy and a wide gap. First the learned potential PET-MAD-S 1.6 quenched them from the melt at about 60 K/ps, with springs to keep hot anions from pairing. r²SCAN then aged each by keeping whichever of over 100 local disturbances lowered it, and r²SCAN+rVV10 relaxed it to zero stress. Plain r²SCAN then relaxed its atoms once more. Each site is a random O atom of a cell. The film only relaxes about the defect, and isn't melted or annealed with it, so an impurity that was there during growth may be bonded otherwise. Our plane-wave PAW DFT code relaxed each charge at fixed volume and spin, first in r²SCAN (500 eV) from distorted starts and from the neighbouring charges' structures, and then in HSE06 (450 eV) from the best of those, at the k-point (¼, ¼, ¼), with Γ too for the band edges. Spin–orbit coupling and zero-point motion are left out. Charged cells have Kumagai and Oba's correction, and vertical levels that of Gake et al., both in our own code, with the film's dielectric constants from perturbation theory in r²SCAN, at Γ in one to three of its cells.", "known_error": "In our tests, mostly on vacancies, H and main-group guests in oxides and nitrides, a site's thermodynamic level in HSE06 moved by 0.05 eV in VASP at the same structures (root mean square), by 0.2 in a cell four times as large, and by 0.2 with 60% more starts, which moved a mean of six sites by 0.1. Most hardly moved, and a few by 1 eV or more. Those starts moved HSE06's vertical levels by 0.4 eV, and formation energies in both HSE06 and r²SCAN by 0.2, apart from two sites in Si₃N₄. Where we compared them, HSE06's gaps of such cells lay from about 1.5 eV under measured ones (SiO₂ and AlN) to about 1 over (Nb₂O₅), so whether a level near an edge is in a real film's gap isn't settled.", "check_against_measurements": "In HSE06, eleven vertical levels in amorphous oxides were 0.9 eV from measured absorption, photoemission and detrapping energies (root mean square), which misses our bar of 0.6, though an absorption also has the attraction that these leave out. The error in a change was 1.2 eV, against 2.1 for predicting none. HSE06's thermodynamic levels in two silicate glasses failed against redox potentials in melts: under 80% of pairs were in order, and changes were worse than predicting none. A melt compensates each charge and these cells don't, and the errors follow the defect's charge, by about 1 eV for each unit.", "definitions": "A level is the Fermi level at which two relaxed charges are equal in energy, whatever barrier lies between them. A vertical level keeps the atoms of its first charge, and has no attraction between electron and hole. Each method's edges are its own highest filled and lowest empty levels of the same cell with nothing added. They can be tail states, and they and the film's own traps can lie on the miscoordinated atoms that a fast quench leaves. U is the level at which a charge gains an electron less that at which it loses one. It is given only at sites where every carrier is on or beside the defect, so its mean needn't be the difference of the mean levels. A carrier counts as spread if under about half of it lies in a sphere of 15 atoms' volume. So small a cell can't hold a shallow, hydrogen-like state. A state with no unpaired electron is spin-restricted. Each method has its own state of each charge, which is the lowest that it found, except that one with a spread carrier has to be 0.7 eV lower to count, and one with a carrier trapped elsewhere 0.5 eV. Charges that weren't tried can be lower, as the film itself can trap further carriers. A bond is any contact within 0.45 Å of the covalent radii's sum that no third atom bridges at over 80°. Formation energies have the Fermi level at the method's own valence edge, and exchange atoms with N₂ molecules and O₂ molecules. They leave out what the glass itself gained, where undoing the defect shows a gain.", "charges_tried": ["+1", "0", "−1"], "sites": 6, "levels": [{"charges": "+1/0", "above_valence_edge_in_hse06_ev": {"mean": 1.81, "standard_deviation": 0.42, "sites": 6}, "below_conduction_edge_in_hse06_ev": {"mean": 0.88, "standard_deviation": 0.36, "sites": 6}, "above_valence_edge_by_site_in_hse06_ev": [2.4, 1.54, 1.85, 1.5, 1.34, 2.21], "above_valence_edge_in_r2scan_ev": {"mean": 0.72, "standard_deviation": 0.42, "sites": 6}}, {"charges": "0/−1", "above_valence_edge_in_hse06_ev": {"mean": 1.69, "standard_deviation": 0.37, "sites": 6}, "below_conduction_edge_in_hse06_ev": {"mean": 1.0, "standard_deviation": 0.36, "sites": 6}, "above_valence_edge_by_site_in_hse06_ev": [1.65, 1.6, 1.16, 1.71, 1.74, 2.3], "above_valence_edge_in_r2scan_ev": {"mean": 0.91, "standard_deviation": 0.33, "sites": 6}}, {"charges": "+1/−1", "above_valence_edge_in_hse06_ev": {"mean": 1.75, "standard_deviation": 0.31, "sites": 6}, "below_conduction_edge_in_hse06_ev": {"mean": 0.94, "standard_deviation": 0.27, "sites": 6}, "above_valence_edge_by_site_in_hse06_ev": [2.02, 1.57, 1.51, 1.61, 1.54, 2.26], "above_valence_edge_in_r2scan_ev": {"mean": 0.82, "standard_deviation": 0.29, "sites": 6}}], "vertical_levels": [{"from_charge": "0", "to_charge": "+1", "above_valence_edge_in_hse06_ev": {"mean": 0.14, "standard_deviation": 0.11, "sites": 3}, "below_conduction_edge_in_hse06_ev": {"mean": 2.63, "standard_deviation": 0.1, "sites": 3}, "above_valence_edge_by_site_in_hse06_ev": [0.14, null, null, 0.26, null, 0.04], "notes_on_hse06": ["At 3 of the 6 sites there is no value, as a carrier lay away from the defect, the orbital nearest the gap wasn't the defect's, the changed state wasn't found on it, or a calculation failed. The mean leaves such sites out."]}, {"from_charge": "0", "to_charge": "−1", "above_valence_edge_in_hse06_ev": {"mean": 2.97, "standard_deviation": 0.44, "sites": 4}, "below_conduction_edge_in_hse06_ev": {"mean": -0.33, "standard_deviation": 0.39, "sites": 4}, "above_valence_edge_by_site_in_hse06_ev": [3.58, 2.95, 2.55, null, 2.82, null], "notes_on_hse06": ["At 3 of the 6 sites it lies within the conduction band.", "At 2 of the 6 sites there is no value, as a carrier lay away from the defect, the orbital nearest the gap wasn't the defect's, the changed state wasn't found on it, or a calculation failed. The mean leaves such sites out."]}, {"from_charge": "−1", "to_charge": "0", "above_valence_edge_in_hse06_ev": {"mean": 0.54, "standard_deviation": 0.22, "sites": 6}, "below_conduction_edge_in_hse06_ev": {"mean": 2.15, "standard_deviation": 0.26, "sites": 6}, "above_valence_edge_by_site_in_hse06_ev": [0.71, 0.48, 0.18, 0.43, 0.72, 0.75]}], "u_by_charge_in_hse06_ev": {"0": {"mean": -0.11, "standard_deviation": 0.49, "sites": 6}}, "states_in_hse06": [{"charge": "+1", "sites_by_where_its_carriers_lie": {"on or beside the defect": 6}, "sites_where_it_is_the_lowest_of_the_charges_tried_somewhere_in_the_gap": 6, "sites_by_unpaired_electrons": {"0": 6}, "sites_with_a_new_bond_between_anions": {"N–O": 6}, "bonds_of_the_added_N": {"Zn": {"mean_number": 1.3, "mean_length_angstrom": 1.94}, "O": {"mean_number": 1.0, "mean_length_angstrom": 1.5}, "In": {"mean_number": 1.0, "mean_length_angstrom": 2.19}, "Ga": {"mean_number": 0.7, "mean_length_angstrom": 1.98}}, "formation_energy_in_hse06_ev": {"mean": 2.85, "standard_deviation": 0.36, "sites": 6}, "formation_energy_in_r2scan_ev": {"mean": 3.85, "standard_deviation": 0.34, "sites": 6}}, {"charge": "0", "sites_by_where_its_carriers_lie": {"on or beside the defect": 6}, "sites_where_it_is_the_lowest_of_the_charges_tried_somewhere_in_the_gap": 4, "sites_by_unpaired_electrons": {"1": 6}, "sites_by_element_with_most_spin": {"N": 6}, "spin_on_the_added_N_where_the_state_has_unpaired_electrons": {"mean": 0.86, "standard_deviation": 0.05, "sites": 6}, "bonds_of_the_added_N": {"Zn": {"mean_number": 1.2, "mean_length_angstrom": 1.97}, "In": {"mean_number": 1.2, "mean_length_angstrom": 2.14}, "Ga": {"mean_number": 0.8, "mean_length_angstrom": 1.96}}, "formation_energy_in_hse06_ev": {"mean": 4.66, "standard_deviation": 0.21, "sites": 6}, "formation_energy_in_r2scan_ev": {"mean": 4.57, "standard_deviation": 0.2, "sites": 6}}, {"charge": "−1", "sites_where_it_is_the_lowest_of_the_charges_tried_somewhere_in_the_gap": 6, "sites_by_unpaired_electrons": {"0": 6}, "bonds_of_the_added_N": {"In": {"mean_number": 1.5, "mean_length_angstrom": 2.12}, "Zn": {"mean_number": 1.3, "mean_length_angstrom": 1.95}, "Ga": {"mean_number": 1.2, "mean_length_angstrom": 1.94}}, "formation_energy_in_hse06_ev": {"mean": 6.35, "standard_deviation": 0.32, "sites": 6}, "formation_energy_in_r2scan_ev": {"mean": 5.48, "standard_deviation": 0.31, "sites": 6}}], "film": {"cells": 6, "atoms_in_a_cell": {"Ga": 15, "In": 15, "O": 60, "Zn": 15}, "atoms_of_all_its_cells_by_number_of_bonds_in_r2scan": {"Ga": {"4": 48, "5": 37, "6": 5}, "In": {"5": 43, "6": 47}, "O": {"2": 1, "3": 147, "4": 210, "5": 2}, "Zn": {"3": 1, "4": 60, "5": 28, "6": 1}}, "density_in_r2scan_rvv10_g_per_cm3": 6.09, "static_dielectric_constant_in_r2scan": 12.78, "electronic_dielectric_constant_in_r2scan": 4.14, "gap_in_hse06_ev": 2.69, "gap_in_r2scan_ev": 1.5, "cells_found_to_trap_one_hole_stably_with_nothing_added_in_hse06": "6 of 6", "level_of_that_hole_above_valence_edge_in_hse06_ev": {"mean": 0.62, "standard_deviation": 0.11, "sites": 6}, "cells_found_to_trap_one_electron_stably_with_nothing_added_in_hse06": "0 of 6"}, "run_times": ["a batch of r²SCAN relaxations in our DFT code, 78 runs (105 atoms): 16 to 867 s each on 16 vCPUs (AMD EPYC, Intel Xeon).", "a batch of r²SCAN single points in our DFT code, 6 runs (105 atoms): 10 to 14 s each on 16 vCPUs (AMD EPYC).", "a batch of HSE06 relaxations in our DFT code, 34 runs (2 to 105 atoms): 13 to 790 s each on 16 vCPUs (AMD EPYC).", "a batch of HSE06 single points in our DFT code, 12 runs (105 atoms): 35 to 790 s each on 16 vCPUs (AMD EPYC)."]}